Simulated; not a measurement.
{"property": "how strain changes a hop's barrier", "host": "silicon", "formula": "Si", "defect": "an interstitial Hf", "symbol": "Hf_i", "method": "Plane-wave PAW DFT, in a supercell of 256 sites with one k-point away from Γ, Gaussian smearing of 0.01 eV and no symmetry, at 0 K and without vibrations, dispersion or spin–orbit coupling. The starts are the lowest form and the highest saddle of the lowest path for long-range travel that a search with elastic bands had found in r²SCAN, without strain and with an older build. r²SCAN relaxed the atoms to 0.005 eV/Å without strain, and to 0.01 at each strain of the series. The saddle, to twice those forces, came from a minimum-mode search that tested its curvature and order once but not its ends, and was mostly followed by relaxations across that mode and our own Newton steps along it. HSE06 and PBEsol each moved the atoms again, without strain. Each method has its own lattice and elastic constants, and its cutoff's middle is 450 eV in r²SCAN, 390 eV in HSE06 and 390 eV in PBEsol. Each relaxed cell was searched for lower electronic states, with an open shell's net spin held. A strained one starts from the unstrained structure and magnetic order, so another form may come lower under strain. Dipoles come from the stress less the perfect supercell's, averaged over the defect's own symmetry. Charged formation energies have Kumagai and Oba's correction, with r²SCAN's static permittivity and its slope in the strain. Their dipoles take the band edge's own slope, in place of the program's estimated offset. A barrier is a plain difference of energies.", "known_error": "This kind missed its check against measurements. The main methods missed five measured migration volumes, all small, by 93% of their mean size on average. Only one was in a host with a gap, germanium, where r²SCAN has the right sign but over twice the size. No saddle's anisotropy was checked. A migration volume can depend on the supercell's size, mostly in oxides and Ge. In r²SCAN a larger supercell changed 13 of 77 migration volumes by over 10% and 0.5 Å³, with a median of 19% among those. Ten of them were among the 32 in oxides, and two among the five in Ge.", "definitions": "Strain and stress are positive in tension. The conventional cell's a lies along x and its b in the plane of x and y, and tensors are listed as xx, yy, zz, yz, xz and xy. The elastic dipole is minus the formation energy's slope in the strain, with the atoms' chemical potentials fixed. The relaxation volume is that energy's slope in the pressure, where 1 Å³ is 6.24 meV/GPa. It's the crystal's change of volume at a fixed number of sites. An atom's listed neighbours are only its nearest, and may leave out bonds that are over about a tenth longer. A charged defect's values depend on where its electrons go, and have the Fermi level tied to the valence band's top unless they name the conduction band. Where a strain splits either edge, dipoles and slopes take its mean. The barrier is the saddle's energy over the lowest form's, which needn't lie beside it, and leaves out the defect's formation. The migration dipole is the saddle's less the mean over the lowest form's orientations, and a positive migration volume means that pressure raises the barrier. Under biaxial strain the crystal is a film on the named plane with a free face, and under uniaxial stress a bar along the named direction with free sides, both by linear elasticity. Slopes are for the printed orientation under each equivalent plane or direction. The series takes at each sign the one that lowers the energy most, as if the defect could turn, and does so for the form and the saddle separately, so it gives the easiest copy of this hop, which needn't be enough for long-range travel. The barrier's slopes hold only while a strain splits the lowest form's orientations by less than kT.", "notes": ["By the search, a change of spin on the way could lower the barrier.", "This charge needn't be the stable one at a given Fermi level."], "host_crystal": {"space_group": "Fd-3m", "a_b_c_Å": {"r²SCAN": [5.444, 5.444, 5.444], "HSE06": [5.439, 5.439, 5.439], "PBEsol": [5.432, 5.432, 5.432]}, "volume_per_atom_Å3": {"r²SCAN": 20.17, "HSE06": 20.11, "PBEsol": 20.04}, "bulk_modulus_GPa": {"r²SCAN": 97, "HSE06": 98, "PBEsol": 94}, "elastic_constants_in_r²SCAN_GPa": {"C11": 168, "C12": 61, "C44": 81}, "band_gap_eV": {"r²SCAN": 0.77, "HSE06": 1.14, "PBEsol": 0.47}, "gap_under_pressure_meV_per_GPa": {"r²SCAN": -17.7, "HSE06": -17.8, "PBEsol": -18.8}}, "lowest_form": {"charge": 1, "net_spin_μB": 3, "structure_in_r²SCAN": {"point_group_within_0.04_Å": "-43m", "in_words": "One Hf lies between the sites, with 4 Si at 2.51 to 2.52 Å and 6 Si at 2.80 Å. The largest moments, in μB, are 0.79 on Hf, 0.13 on Si, 0.13 on Si and 0.13 on Si.", "nearest_atoms_Å": ["Hf 0.00 0.00 0.00", "Si -1.45 -1.45 1.45", "Si 1.45 1.45 1.45", "Si 1.45 -1.45 -1.45", "Si -1.45 1.45 -1.45", "Si 0.00 0.00 -2.80", "Si 0.00 -2.80 0.00", "Si 2.80 0.00 0.00", "Si -2.80 0.00 0.00", "Si 0.00 2.80 0.00", "Si 0.00 0.00 2.80"]}, "Bader_charges_and_volumes_in_r²SCAN": "Hf +1.25 e and 14.6 Å³", "elastic_dipole_eV": {"r²SCAN": [8.4, 8.4, 8.4, 0.0, 0.0, 0.0], "HSE06": [8.5, 8.5, 8.5, 0.0, 0.0, 0.0], "PBEsol": [7.1, 7.1, 7.1, 0.0, 0.0, 0.0]}, "relaxation_volume_Å3": {"r²SCAN": 13.8, "HSE06": 14.0, "PBEsol": 12.2}, "relaxation_volume_with_the_Fermi_level_at_the_conduction_band_Å3": {"r²SCAN": 11.0, "HSE06": 11.1, "PBEsol": 9.2}}, "saddle": {"charge": 1, "net_spin_μB": 3, "structure_in_r²SCAN": {"point_group_within_0.04_Å": "-3m", "in_words": "One Hf lies between the sites, with 6 Si at 2.54 Å. The largest moments, in μB, are 0.79 on Hf, 0.15 on Si, 0.15 on Si and 0.15 on Si.", "nearest_atoms_Å": ["Hf 0.00 0.00 0.00", "Si -2.29 -0.78 -0.78", "Si 0.78 2.29 -0.78", "Si -0.78 0.78 -2.29", "Si 0.78 -0.78 2.29", "Si -0.78 -2.29 0.78", "Si 2.29 0.78 0.78"]}, "Bader_charges_and_volumes_in_r²SCAN": "Hf +1.20 e and 15.7 Å³", "elastic_dipole_eV": {"r²SCAN": [14.1, 14.1, 14.1, -4.1, 4.1, 4.1], "HSE06": [14.4, 14.4, 14.4, -3.9, 3.9, 3.9], "PBEsol": [11.7, 11.7, 11.7, -4.8, 4.8, 4.8]}, "relaxation_volume_Å3": {"r²SCAN": 23.3, "HSE06": 23.5, "PBEsol": 20.1}, "relaxation_volume_with_the_Fermi_level_at_the_conduction_band_Å3": {"r²SCAN": 20.5, "HSE06": 20.6, "PBEsol": 17.1}}, "hop": {"largest_moves_between_its_ends": "Hf by (1.4, -1.4, -1.4) Å", "barrier_eV": {"r²SCAN": 2.47, "HSE06": 2.55, "PBEsol": 2.45}, "migration_dipole_eV": {"r²SCAN": [5.7, 5.7, 5.7, -4.1, 4.1, 4.1], "HSE06": [5.8, 5.8, 5.8, -3.9, 3.9, 3.9], "PBEsol": [4.6, 4.6, 4.6, -4.8, 4.8, 4.8]}, "migration_volume_Å3": {"r²SCAN": 9.4, "HSE06": 9.5, "PBEsol": 7.9}, "slopes_of_the_barrier": {"meV_per_%_of_biaxial_strain": {"(0 0 1), (0 1 0), (1 0 0)": {"r²SCAN": -72, "HSE06": -73, "PBEsol": -56}}, "meV_per_%_of_strain_under_uniaxial_stress": {"[1 1 0], [1 0 1], [0 1 -1]": {"r²SCAN": -77, "HSE06": -76, "PBEsol": -77}, "[1 -1 0], [1 0 -1], [0 1 1]": {"r²SCAN": 9, "HSE06": 8, "PBEsol": 25}}}, "classical_rates_with_an_assumed_prefactor_of_1e13_per_s": {"at_400_°C": {"log10_of_hops_per_s": {"r²SCAN": -5.5, "HSE06": -6.1, "PBEsol": -5.3}, "factor_at_1_GPa_of_pressure": {"r²SCAN": 0.36, "HSE06": 0.36, "PBEsol": 0.43}, "range_of_the_methods_in_decades": 0.8}, "at_1000_°C": {"log10_of_hops_per_s": {"r²SCAN": 3.2, "HSE06": 2.9, "PBEsol": 3.3}, "factor_at_1_GPa_of_pressure": {"r²SCAN": 0.58, "HSE06": 0.58, "PBEsol": 0.64}, "range_of_the_methods_in_decades": 0.4}}}, "agreement_of_the_methods": "Each of the defect's volumes and slopes has 3 methods. Of the 8 that aren't close to zero, they agree on every sign, and their range is a median 17% of the largest size.", "series_in_r²SCAN": {"hydrostatic_pressure": {"volume_change_%": [-1.5, 0.0, 1.5], "pressure_GPa": [1.5, 0.0, -1.4], "lowest_form": {"mean_distance_from_Hf_to_its_10_nearest_Si_Å": [2.674, 2.687, 2.699]}, "saddle": {"mean_distance_from_Hf_to_its_6_nearest_Si_Å": [2.53, 2.538, 2.547]}, "barrier_eV": [2.553, 2.469, 2.382]}, "biaxial_strain_on_(0 0 1)_unless_another_is_named": {"strain_%": [-2.0, -1.0, 0.0, 1.0, 2.0], "stress_GPa": [-3.91, -1.9, 0.0, 1.78, 3.46], "volume_change_per_unit_strain": 1.27, "lowest_form": {"mean_distance_from_Hf_to_its_10_nearest_Si_Å": [2.666, 2.677, 2.687, 2.697, 2.707]}, "saddle": {"mean_distance_from_Hf_to_its_6_nearest_Si_Å": [2.517, 2.527, 2.538, 2.542, 2.546]}, "barrier_eV": [2.488, 2.502, 2.469, 2.362, 2.216]}, "uniaxial_stress_along_[1 1 0]_unless_another_is_named": {"strain_%": [-1.0, 0.0, 1.0], "stress_GPa": [-1.76, 0.0, 1.69], "volume_change_per_unit_strain": 0.59, "lowest_form": {"mean_distance_from_Hf_to_its_10_nearest_Si_Å": [2.682, 2.687, 2.692]}, "saddle": {"direction": ["[1 -1 0]", null, "[1 1 0]"], "mean_distance_from_Hf_to_its_6_nearest_Si_Å": [2.534, 2.538, 2.542]}, "barrier_eV": [2.441, 2.469, 2.382]}}, "run_times": ["r²SCAN relaxation and search for lower states of the perfect supercell, in the DFT code (256 atoms): 158 s on 16 vCPUs (AMD EPYC).", "r²SCAN relaxation and search for lower states, in the DFT code (257 atoms): 374 s on 16 vCPUs (AMD EPYC).", "r²SCAN relaxations and searches for lower states under strain of the perfect supercell, in the DFT code, 4 runs (256 atoms): 170 to 331 s each on 16 vCPUs (AMD EPYC).", "r²SCAN relaxations and searches for lower states under strain, in the DFT code (257 atoms): 2,572 s on 16 vCPUs (AMD EPYC).", "r²SCAN saddle search and search for lower states, in the DFT code (257 atoms): 3,251 s on 16 vCPUs (AMD EPYC).", "r²SCAN saddle searches and searches for lower states under strain, in the DFT code (257 atoms): 3,925 s on 16 vCPUs (AMD EPYC).", "HSE06 relaxation and search for lower states of the perfect supercell, in the DFT code (256 atoms): 30 s on one H200.", "HSE06 relaxation and search for lower states, in the DFT code (257 atoms): 38 s on one H200.", "HSE06 saddle search and search for lower states, in the DFT code (257 atoms): 60 s on one H200.", "PBEsol relaxation and search for lower states of the perfect supercell, in the DFT code (256 atoms): 60 s on 16 vCPUs (AMD EPYC).", "PBEsol relaxation and search for lower states, in the DFT code (257 atoms): 220 s on 16 vCPUs (AMD EPYC).", "PBEsol saddle search and search for lower states, in the DFT code (257 atoms): 224 s on 16 vCPUs (AMD EPYC)."]}